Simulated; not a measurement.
{"formula": "C14H14OSe", "space_group": "P-1", "property": "relaxed structure and formation energy", "method": {"name": "r²SCAN+rVV10", "program": "dft", "known_error": "On molecular and organic crystals with hydrogen in our tests, none with a Hubbard U, it put 14 formation energies 0.1 eV per atom below their measured enthalpies, and made volumes 5% too small, on average. Its competing phases and elements may have used any of our builds. Put on one zero, their energies agreed within 0.13 meV per atom in nine of ten, but about one magnetic run in fifty ended in another state."}, "notes": ["The hull is built from a list of measured and predicted phases of these elements, in the same method. Most of those were relaxed by a learned potential and then loosely by DFT, which in a few left the potential's cell as it was.", "The formation energy leaves out zero-point energy, which matters with so much hydrogen.", "The cohesive energy is relative to free atoms, and not to free molecules.", "An organic compound can lie far above the hull and still keep, since its bonds change only over high barriers.", "The groups are judged by their atoms' distances, and leave out bonds to metals.", "A label such as C1 counts that element's sites, in the structure's order.", "The formation energy is relative to graphite, H₂ molecules, O₂ molecules and trigonal Se.", "Our list of phases has no other structure of this formula, so none was compared.", "In a crystal of molecules, the gap in r²SCAN+rVV10 was typically 35 to 45% narrower than by G₀W₀ in our tests."], "structure": {"cell": {"a": 7.071, "b": 7.818, "c": 10.988, "alpha": 84.32, "beta": 72.65, "gamma": 85.31}, "sites": [["C", "2i", -0.0059, 0.3685, 0.3039], ["C", "2i", -0.0015, 0.683, 0.2359], ["C", "2i", 0.0696, 0.2203, 0.3604], ["C", "2i", 0.0747, 0.5275, 0.3017], ["C", "2i", 0.1715, 0.643, 0.7536], ["C", "2i", 0.2179, 0.2297, 0.419], ["C", "2i", 0.2244, 0.5347, 0.3607], ["C", "2i", 0.2309, 0.1226, 0.0315], ["C", "2i", 0.2801, 0.0046, 0.9386], ["C", "2i", 0.2939, 0.3872, 0.4193], ["C", "2i", 0.3174, 0.2808, 0.0048], ["C", "2i", 0.414, 0.0446, 0.8198], ["C", "2i", 0.451, 0.3226, 0.886], ["C", "2i", 0.5021, 0.7957, 0.2065], ["H", "2i", 0.0261, 0.3474, 0.8529], ["H", "2i", 0.0775, 0.9727, 0.3787], ["H", "2i", 0.1, 0.7867, 0.2138], ["H", "2i", 0.1212, 0.6201, 0.858], ["H", "2i", 0.1449, 0.2676, 0.7042], ["H", "2i", 0.1267, 0.0909, 0.1242], ["H", "2i", 0.2329, 0.7693, 0.73], ["H", "2i", 0.2148, 0.8803, 0.9589], ["H", "2i", 0.2699, 0.1148, 0.4661], ["H", "2i", 0.2902, 0.5454, 0.719], ["H", "2i", 0.28, 0.3727, 0.0773], ["H", "2i", 0.4071, 0.3946, 0.4665], ["H", "2i", 0.4538, 0.9514, 0.7481], ["H", "2i", 0.4843, 0.5528, 0.1351], ["O", "2i", 0.0088, 0.9317, 0.6427], ["Se", "2i", 0.3297, 0.747, 0.3766]], "relaxed_in": "r²SCAN+rVV10", "before_relaxation": {"source": "a measured one from the Crystallography Open Database", "space_group": "P-1", "cell": {"a": 7.224, "b": 7.956, "c": 11.007, "alpha": 83.59, "beta": 73.24, "gamma": 86}, "sites": [["C", "2i", 0.0002, 0.3679, 0.3027], ["C", "2i", 0.0032, 0.6803, 0.2351], ["C", "2i", 0.0741, 0.2238, 0.36], ["C", "2i", 0.077, 0.5263, 0.3016], ["C", "2i", 0.162, 0.6465, 0.7564], ["C", "2i", 0.2192, 0.2337, 0.4191], ["C", "2i", 0.2228, 0.5343, 0.3617], ["C", "2i", 0.2405, 0.1217, 0.0262], ["C", "2i", 0.2826, 0.0103, 0.933], ["C", "2i", 0.292, 0.3889, 0.4203], ["C", "2i", 0.3292, 0.2759, 0.001], ["C", "2i", 0.4131, 0.052, 0.8148], ["C", "2i", 0.4602, 0.3195, 0.8827], ["C", "2i", 0.4987, 0.793, 0.2097], ["H", "2i", 0.0004, 0.3449, 0.8493], ["H", "2i", 0.0671, 0.9926, 0.3781], ["H", "2i", 0.0893, 0.7738, 0.2257], ["H", "2i", 0.1143, 0.6202, 0.849], ["H", "2i", 0.1274, 0.2873, 0.7144], ["H", "2i", 0.1515, 0.0926, 0.107], ["H", "2i", 0.2083, 0.762, 0.7373], ["H", "2i", 0.2218, 0.9047, 0.9499], ["H", "2i", 0.2675, 0.1344, 0.4582], ["H", "2i", 0.2684, 0.5666, 0.7213], ["H", "2i", 0.3004, 0.3525, 0.0648], ["H", "2i", 0.3898, 0.3968, 0.4613], ["H", "2i", 0.4421, 0.975, 0.7512], ["H", "2i", 0.4794, 0.5747, 0.1343], ["O", "2i", 0.0028, 0.9277, 0.6436], ["Se", "2i", 0.3261, 0.7439, 0.3782]]}}, "values": {"formation_energy_eV_per_atom": -0.078, "energy_above_hull_meV_per_atom": 158, "cohesive_energy_eV_per_atom": 4.95, "band_gap_eV": 3.63, "gap_is_direct": false, "least_direct_gap_eV": 3.67, "density_g_per_cm3": 1.6, "volume_Å3_per_atom": 9.6, "magnetic_order": "none", "covalent_groups_of_non_metals_per_formula_unit": {"C14H14OSe": 1}, "dimensions_of_bonding": 0, "is_polar": false, "nearest_neighbours_Å": {"H–O": 0.98, "C–H": 1.08, "C–O": 1.36, "C–C": 1.38, "C–Se": 1.92}, "neighbours": {"C1 and C4": "3 C at 1.40 to 1.50 Å", "C2 and C5": "3 H at 1.09 to 1.10 Å and 1 C at 1.50 Å", "C3": "1 O at 1.36 Å and 2 C at 1.39 and 1.40 Å", "C6, C8, C9, C10, C11, C12 and C13": "1 H at 1.08 to 1.09 Å and 2 C at 1.38 to 1.39 Å (C–C–C 119 to 121°)", "C7 and C14": "2 C at 1.39 to 1.40 Å (120 to 121° apart) and 1 Se at 1.92 Å", "H1, H3, H4, H5, H6, H7, H8, H9, H10, H11, H12, H13 and H14": "1 C at 1.08 to 1.10 Å", "H2": "1 O at 0.98 Å, facing 1 Se at 2.40 Å (O–H···Se 166°)", "O": "1 H at 0.98 Å and 1 C at 1.36 Å", "Se": "2 C at 1.92 Å (102° apart)"}, "lowest_mixture_of_other_formulas": [{"formula": "CH4", "space_group": "I-43m", "share_of_atoms": 0.5, "formation_energy_eV_per_atom": -0.258, "structure_is_from": "the Materials Project"}, {"formula": "C", "share_of_atoms": 0.367}, {"formula": "H2O", "space_group": "R-3", "share_of_atoms": 0.1, "formation_energy_eV_per_atom": -1.067, "structure_is_from": "the Materials Project"}, {"formula": "Se", "share_of_atoms": 0.033}], "energy_above_that_mixture_meV_per_atom": 158}, "measured": ["Measured at 122 K: a = 7.224 Å, b = 7.956 Å, c = 11.007 Å, α = 83.59°, β = 73.24° and γ = 86.00° (Oddershede et al., Organic & Biomolecular Chemistry, 2003; COD 7150468). The relaxed volume is 4.2% smaller. In the measured cell, the relaxed fractional coordinates put every atom but H within 0.10 Å of its measured place, and every H within 0.24 Å. A measured place of H is often rough, above all where it was found with X-rays, which hardly see H and put it too near the atom that it is bonded to."], "notes_on_the_results": {"notes": ["DFT reaches this structure both by itself and after a learned potential has taken the relaxation's first steps. No distortion of lower symmetry was looked for, except any that an order of spins or orbitals brings, so the crystal may be unstable against one.", "The strongest bonds, judged by their lengths, form separate C₁₄H₁₄OSe groups, and the shortest contact between those is H–H at 2.26 Å. Between atoms other than H it is O–O at 3.25 Å.", "No moments survive from a start with parallel spins.", "The band gap is indirect, from a point near k = (0.47, 0.31, 0.2) to the zone-boundary point k = (0.5, 0.5, 0). At their nearest, the two edges' k-points lie 0.21 Å⁻¹ apart. The least direct gap lies at the zone-boundary point k = (0.5, 0.5, 0.5). Here k is in the reciprocal axes of the conventional cell."]}, "run_times": {"relaxation_and_ground_state": ["The learned potential PET-MAD, first guess at the structure, which DFT may not use (60 atoms): 39 s on 4 vCPUs (AMD EPYC).", "r²SCAN+rVV10 single point, 2 runs (60 atoms, 18 k-points, spin-polarised): 10 s each on 16 vCPUs (AMD EPYC).", "r²SCAN+rVV10 relaxation, 4 runs (60 atoms): from 15 s (12 k-points, 6 steps) to 43 s (18 k-points, 15 steps) on 16 vCPUs (AMD EPYC), summing to 1.8 min.", "r²SCAN+rVV10 single point with band energies, 3 runs (60 atoms, 18 k-points): from 12 s (bands at 15 k-points) to 23 s (bands at 51 k-points) on 16 vCPUs, summing to 52 s.", "Together these used 50 vCPU-minutes."]}}